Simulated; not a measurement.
{"formula": "Sr2IBrF2", "space_group": "P4mm", "property": "spin–orbit splittings at the band edges", "method": {"name": "r²SCAN with spin–orbit coupling", "program": "dft", "known_error": "In our tests on 11 semiconductors with no atom heavier than tellurium, r²SCAN's split-off energies were typically 5% under the measured ones (in Carrier and Wei, arXiv:cond-mat/0403409), while its gaps are usually too narrow, and its spin splittings have had only one test against measurement (Sakano et al., arXiv:1205.3005)."}, "notes": ["The bands, and so the gap, were made self-consistent with spin–orbit coupling, with no atom moved.", "The remaining notes are on the crystal's structure and ground state.", "The gap of a halide in r²SCAN+rVV10 is typically 25 to 35% too narrow, by our tests.", "With spin–orbit coupling a gap in r²SCAN+rVV10 is usually too narrow, so it needn't be nearer the real one than the gap without."], "caution": "Some of these results are doubtful; see the notes after them.", "structure": {"cell": {"a": 4.22, "c": 8.033}, "sites": [["Sr", "1a", 0, 0, 0], ["Sr", "1b", 0.5, 0.5, 0.3332], ["I", "1a", 0, 0, 0.5372], ["Br", "1b", 0.5, 0.5, 0.8559], ["F", "2c", 0.5, 0, 0.1737]], "relaxed_in": "r²SCAN+rVV10", "starting_structure": "a calculated one, made by putting other elements into a structure from the Materials Project or the Crystallography Open Database and relaxing it with the learned potential PET-OMat"}, "values": {"r²SCAN_gap_without_the_coupling_eV": 5.2, "r²SCAN_gap_with_the_coupling_eV": 4.88, "valence_top_at": "Γ", "conduction_bottom_at": "Γ", "valence_spin_splitting_meV": 0, "valence_spin_splitting_coefficient_α_eV_Å": "under 0.05", "conduction_spin_splitting_meV": 0, "conduction_spin_splitting_coefficient_α_eV_Å": "under 0.05"}, "ground_state": {"method": "r²SCAN+rVV10", "program": "dft", "energy_above_hull_meV_per_atom": 7, "magnetic_order": "none"}, "notes_on_the_results": {"notes": ["Without the coupling, the valence edge at Γ has three levels within 302 meV. With it, the second pair of levels there lies 261 meV lower than the first, and the third 1.00 eV lower. The closest fit to one threefold level has a split-off energy of 834 meV. That doesn't count as a value, since levels so far apart may be unrelated, and fit by chance.", "Without the coupling, the conduction edge isn't a threefold level that lies clear of the other bands, so it gets no split-off energy.", "Spins at the valence edge: the band's two branches lie within 1 meV of each other. Near Γ they have no splitting that is linear in k, or one with a coefficient under 0.05 eV Å.", "Spins at the conduction edge: the band's two branches lie within 1 meV of each other. Near Γ they have no splitting that is linear in k, or one with a coefficient under 0.05 eV Å.", "The remaining notes are on the crystal's structure and ground state.", "The crystal's strongest bonds, judged by their lengths, formed layers before its relaxation, and now form a three-dimensional network."]}, "run_times": {"this_property": ["r²SCAN single point, 2 runs (6 atoms): 8 s (64 k-points) and 14 s (294 k-points) on 4 vCPUs (Intel Xeon).", "r²SCAN single point with band energies, 2 runs (6 atoms, 64 k-points): 5 s (bands at 3 k-points) and 12 s (bands at 63 k-points) on 4 vCPUs (AMD EPYC).", "r²SCAN+SOC single point with band energies (6 atoms, 64 k-points, with a search for the band edges over many further k-points): 13 s on 16 vCPUs (AMD EPYC).", "Together these used 6.1 vCPU-minutes."]}}